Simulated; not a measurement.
{"formula": "Zr2Te", "space_group": "Pnma", "property": "band gap", "method": {"name": "HSE06, without phonons or spin–orbit coupling", "program": "dft", "known_error": "In our tests HSE06 closed several narrow gaps, of up to 0.3 eV, and an optical one of 0.75 eV. A zero can also be false where the real crystal has a lower symmetry."}, "notes": ["The calculation keeps the crystal's symmetry, so it could miss a gap that needs orbitals or charges to order, or atoms to pair."], "values": {"band_gap_eV": 0.0, "band_gap_with_spin_orbit_eV": null}, "structure": {"cell": {"a": 20.027, "b": 3.863, "c": 10.722}, "sites": [["Zr", "4c", 0.0154, 0.25, 0.1089], ["Zr", "4c", 0.1043, 0.25, 0.8533], ["Zr", "4c", 0.1586, 0.25, 0.5425], ["Zr", "4c", 0.276, 0.25, 0.2487], ["Zr", "4c", 0.3545, 0.25, 0.5788], ["Zr", "4c", 0.4673, 0.25, 0.8891], ["Te", "4c", 0.1306, 0.25, 0.2808], ["Te", "4c", 0.2395, 0.25, 0.9636], ["Te", "4c", 0.4271, 0.25, 0.1617]], "relaxed_in": "r²SCAN", "starting_structure": "a calculated one from the Materials Project"}, "ground_state": {"method": "r²SCAN", "program": "dft", "energy_above_hull_meV_per_atom": 1, "band_gap_eV": 0.0, "band_gap_with_spin_orbit_eV": 0.0, "magnetic_order": "none"}, "notes_on_the_results": {"notes": ["HSE06 with spin–orbit coupling wasn't run, since so plain a metal would have no gap with it either."]}, "run_times": {"this_property": ["HSE06 single point with band energies (36 atoms, 10 k-points, bands at 8 k-points): 9.1 min on 32 vCPUs (AMD EPYC)."]}}